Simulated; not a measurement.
{"material": "SrSn₀.₇₅Ge₀.₂₅O₃/CaTiO₃ on SrTiO₃(001)", "family": "junctions of perovskite oxides", "design": {"substrate": "SrTiO3", "face": "001", "first": "SrSn0.75Ge0.25O3", "second": "CaTiO3"}, "junction": "SrSn₀.₇₅Ge₀.₂₅O₃/CaTiO₃ on SrTiO₃(001)", "structure": "perovskite", "substrate": "SrTiO₃", "face": "(001)", "method": {"program": "dft", "version": "0.2.0 for most permittivities and relaxations of superlattices", "settings": "PAW at 520 eV. Each layer is relaxed in r²SCAN as a strained bulk crystal. Its band edges are those of a dielectric-dependent hybrid, which is PBE0 with its share of exact exchange set once to the inverse of the layer's electronic permittivity in r²SCAN. r²SCAN adds the shifts from a finer k-mesh and from spin–orbit coupling. The potentials at the atoms of an r²SCAN superlattice line up the two layers, whose middles are held while the interfaces relax, and the barriers are the mean of its two interfaces'."}, "check_against_measurements": {"summary": "The barrier for holes was compared with five measured junctions (Schafranek et al., 2011; Treske et al., 2015; Baniecki et al., 2017; Kim et al., 2019; Hoffmann et al., 2026), which are too few for a verdict. Two of the five are photoemission values that their authors think 0.3 and 0.4 eV too small, and two more junctions were left out since laboratories disagree. Its mean error was 0.58 eV in a value, more than the measured values' mean size of 0.34 eV, and 0.43 eV in a change between two junctions, which beats predicting no change (0.73 eV) only through one of the five. Two barriers calculated as 1.1 eV were measured as 0.16 and 0.30 eV, and one calculated as −0.54 eV as 0.15 eV. HSE06, which hadn't been chosen beforehand, did better on the same five, with 0.37 eV in a value and 0.16 eV in a change. The barrier for electrons did worse than predicting no change, with a mean error of 1.2 eV on six junctions, whose values were derived from valence offsets and gaps, or from tunnelling fits that their authors call underestimates (Kim et al., 2017 and 2019; Cho et al., 2021). Alloys and the gaps are unchecked.", "properties": {"barrier for holes": {"bar": "missed, with too few cases, an error in a change of 0.43 eV, against a bar of 0.35 and 0.73 for predicting no change, and an error in a value of 0.58 eV, against a bar of 0.17", "least_change_taken_as_resolved": "0.75 eV"}}, "failed": {"barrier for electrons": "an error in a change of 0.83 eV, against a bar of 0.13 and 0.27 for predicting no change"}}, "warnings": "An alloy is one small ordered cell, the interfaces are undoped, and the atoms don't vibrate. Whether a layer could be grown, or would relax its strain, separate or take another structure, is untested. Each bulk layer keeps a centre of inversion, so a ferroelectric is calculated unpolarised. The superlattice's free planes can polarise. In five junctions with a titanate, barring their moves in the plane changed the r²SCAN line-up by up to 0.05 eV. Relaxed in the DFT code's r²SCAN, eleven alloys' lattice constants lay from 0.1% below to 0.8% above the interpolated ones, so an alloy's strains can be out by that much. Two B cations in equal amounts are in rock-salt order, whose gap may be far from a random alloy's. The layers share an AO plane at one interface and a BO₂ plane at the other, and the barriers are the mean of the two. Those planes leave no charge even where the cations' valences differ, so any electron gas is left out.", "definitions": "The barrier for electrons is the second layer's conduction edge less the first's, and that for holes is the first's valence edge less the second's. Of the four methods, the last is the result, and the only one that the check against measurements speaks of. The substrate only sets the lattice in the plane. Strain is positive under tension, against a lattice that in an alloy is interpolated linearly between calculated ones.", "barriers_from_the_first_layer_into_the_second_eV": {"r²SCAN": {"electrons": 0.243, "holes": -0.031}, "HSE06": {"electrons": 0.528, "holes": -0.172}, "dielectric-dependent hybrid": {"electrons": 0.295, "holes": -0.62}, "that hybrid with spin–orbit coupling": {"electrons": 0.29, "holes": -0.624}}, "calculated_alignment": "staggered (type II)", "layers": [{"material": "SrSn₀.₇₅Ge₀.₂₅O₃", "is_an_ordered_model_of_an_alloy": true, "strains_along_the_cell_vectors_in_the_plane_percent": [-2.0, -2.0], "principal_strains_in_the_plane_percent": [-2.0, -2.0], "strain_along_the_growth_percent": 2.49, "mean_bonds_A": {"Sn–O": 2.04, "Ge–O": 1.911}, "mean_B_O_B_angles_degrees": {"in the plane": 158.8, "across the plane": 179.9}, "electronic_permittivity_r2scan": 3.99, "share_of_exact_exchange": 0.25, "orbitals_of_the_edges_r2scan": {"valence": {"O 2p": 0.99, "Sr 4p": 0.005}, "conduction": {"O 2s": 0.243, "O 2p": 0.155, "Sn 5s": 0.422, "Ge 4s": 0.125, "Sr 4s": 0.005, "Sr 5s": 0.049}}, "gap_eV": {"r²SCAN": 2.48, "HSE06": 3.44, "dielectric-dependent hybrid": 4.166, "that hybrid with spin–orbit coupling": 4.168}, "structure_before_relaxing_A": {"symbols": ["O", "O", "O", "O", "O", "O", "O", "O", "O", "O", "O", "O", "Sn", "Sn", "Sn", "Ge", "Sr", "Sr", "Sr", "Sr"], "cell": [[5.524, 0.0, 0.0], [0.0, 5.524, 0.0], [0.0, 0.0, 8.06945]], "positions": [[1.2429, 1.5191, -0.201734], [4.0049, 1.2429, 0.201734], [1.5191, 4.2811, -0.201734], [4.2811, 4.0049, 0.201734], [0.276203, 0.0, 2.017362], [2.485797, 2.762, 2.017362], [1.2429, 1.5191, 4.236459], [4.0049, 1.2429, 3.83299], [1.5191, 4.2811, 4.236459], [4.2811, 4.0049, 3.83299], [-0.276203, 0.0, 6.052087], [3.038203, 2.762, 6.052087], [0.0, 0.0, 0.0], [2.762, 2.762, 0.0], [0.0, 0.0, 4.034725], [2.762, 2.762, 4.034725], [2.762, 0.0, 2.017362], [0.0, 2.762, 2.017362], [2.762, 0.0, 6.052087], [0.0, 2.762, 6.052087]]}, "structure_after_relaxing_A": {"symbols": ["O", "O", "O", "O", "O", "O", "O", "O", "O", "O", "O", "O", "Sn", "Sn", "Sn", "Ge", "Sr", "Sr", "Sr", "Sr"], "cell": [[5.524, 0.0, 0.0], [0.0, 5.524, 0.0], [0.000354, -0.000328, 8.170613]], "positions": [[1.044871, 1.721215, 8.168487], [3.802458, 1.044538, 0.000369], [1.721896, 4.479135, 8.170245], [4.479483, 3.802457, 0.002126], [0.001951, 0.001594, 2.061205], [2.760106, 2.760518, 2.136063], [1.616067, 1.256235, 4.087589], [4.267794, 1.615709, 4.084784], [1.256561, 3.907964, 4.085829], [3.908287, 4.267437, 4.083024], [5.522403, -0.001921, 6.109409], [2.764248, 2.763155, 6.03455], [0.0, 0.0, 0.0], [2.762, 2.762, 0.0], [0.000177, -0.000164, 4.085307], [2.762177, 2.761836, 4.085307], [2.761694, 0.000344, 2.118862], [0.000693, 2.761536, 2.118727], [2.762661, -0.000672, 6.051751], [-0.000338, 2.762137, 6.051887]]}}, {"material": "CaTiO₃", "is_an_ordered_model_of_an_alloy": false, "strains_along_the_cell_vectors_in_the_plane_percent": [2.28, 2.28], "principal_strains_in_the_plane_percent": [2.28, 2.28], "strain_along_the_growth_percent": -1.46, "mean_bonds_A": {"Ti–O": 1.975}, "mean_B_O_B_angles_degrees": {"in the plane": 156.4, "across the plane": 153.1}, "electronic_permittivity_r2scan": 5.69, "share_of_exact_exchange": 0.176, "orbitals_of_the_edges_r2scan": {"valence": {"O 2p": 0.993}, "conduction": {"O 2p": 0.022, "Ti 3d": 0.977}}, "gap_eV": {"r²SCAN": 2.691, "HSE06": 3.796, "dielectric-dependent hybrid": 3.841, "that hybrid with spin–orbit coupling": 3.834}, "structure_before_relaxing_A": {"symbols": ["O", "O", "O", "O", "O", "O", "O", "O", "O", "O", "O", "O", "Ti", "Ti", "Ti", "Ti", "Ca", "Ca", "Ca", "Ca"], "cell": [[5.524, 0.0, 0.0], [0.0, 5.524, 0.0], [0.0, 0.0, 7.535498]], "positions": [[1.2429, 1.5191, -0.188392], [4.0049, 1.2429, 0.188392], [1.5191, 4.2811, -0.188392], [4.2811, 4.0049, 0.188392], [0.276194, 0.0, 1.883874], [2.485806, 2.762, 1.883874], [1.2429, 1.5191, 3.956141], [4.0049, 1.2429, 3.579357], [1.5191, 4.2811, 3.956141], [4.2811, 4.0049, 3.579357], [-0.276194, 0.0, 5.651623], [3.038194, 2.762, 5.651623], [0.0, 0.0, 0.0], [2.762, 2.762, 0.0], [0.0, 0.0, 3.767749], [2.762, 2.762, 3.767749], [2.762, 0.0, 1.883874], [0.0, 2.762, 1.883874], [2.762, 0.0, 5.651623], [0.0, 2.762, 5.651623]]}, "structure_after_relaxing_A": {"symbols": ["O", "O", "O", "O", "O", "O", "O", "O", "O", "O", "O", "O", "Ti", "Ti", "Ti", "Ti", "Ca", "Ca", "Ca", "Ca"], "cell": [[5.524, 0.0, 0.0], [0.0, 5.524, 0.0], [0.0, 0.0, 7.526673]], "positions": [[1.194969, 1.569515, 7.216688], [3.956969, 1.192485, 0.309985], [1.567031, 4.331515, 7.216688], [4.329031, 3.954485, 0.309985], [0.437428, 0.104485, 1.881668], [2.324572, 2.866485, 1.881668], [1.194969, 1.569515, 4.073322], [3.956969, 1.192485, 3.453351], [1.567031, 4.331515, 4.073322], [4.329031, 3.954485, 3.453351], [5.086572, -0.104485, 5.645005], [3.199428, 2.657515, 5.645005], [0.0, -0.0, 0.0], [2.762, 2.762, 0.0], [0.0, -0.0, 3.763337], [2.762, 2.762, 3.763337], [2.803752, -0.211277, 1.881668], [-0.041752, 2.550723, 1.881668], [2.720248, 0.211277, 5.645005], [0.041752, 2.973277, 5.645005]]}}], "superlattice": {"thicknesses_A": {"CaTiO₃": 20.7, "SrSn₀.₇₅Ge₀.₂₅O₃": 26.6}, "atoms_held": [1, 3, 6, 8, 11, 14, 17, 20, 23, 26, 29, 31, 34, 36, 39, 42, 45, 48, 51, 53, 56, 59, 63, 66, 70, 73, 76, 79, 82, 85, 89, 92, 95, 98, 102, 105, 108, 111, 115, 118], "structure_before_relaxing_A": {"symbols": ["O", "O", "O", "O", "O", "O", "O", "O", "O", "O", "O", "O", "O", "O", "O", "O", "O", "O", "O", "O", "O", "O", "O", "O", "O", "O", "O", "O", "O", "O", "O", "O", "O", "Ti", "Ti", "Ti", "Ti", "Ti", "Ti", "Ti", "Ti", "Ti", "Ti", "Ti", "Ca", "Ca", "Ca", "Ca", "Ca", "Ca", "Ca", "Ca", "Ca", "Ca", "Ca", "O", "O", "O", "O", "O", "O", "O", "O", "O", "O", "O", "O", "O", "O", "O", "O", "O", "O", "O", "O", "O", "O", "O", "O", "O", "O", "O", "O", "O", "O", "O", "O", "O", "O", "O", "O", "O", "O", "O", "Sn", "Sn", "Sn", "Sn", "Sn", "Sn", "Sn", "Sn", "Sn", "Sn", "Ge", "Ge", "Ge", "Sr", "Sr", "Sr", "Sr", "Sr", "Sr", "Sr", "Sr", "Sr", "Sr", "Sr", "Sr", "Sr"], "cell": [[5.524, 0.0, 0.0], [0.0, 5.524, 0.0], [0.00115, -0.001066, 47.252843]], "positions": [[1.19612, 1.568449, 46.942858], [1.194969, 1.569515, 7.216688], [1.194969, 1.569515, 14.743361], [3.956969, 1.192485, 7.836658], [3.956969, 1.192485, 15.363331], [1.568181, 4.330449, 46.942858], [1.567031, 4.331515, 7.216688], [1.567031, 4.331515, 14.743361], [4.329031, 3.954485, 7.836658], [4.329031, 3.954485, 15.363331], [0.437428, 0.104485, 1.881668], [0.437428, 0.104485, 9.408341], [0.437428, 0.104485, 16.935014], [2.324572, 2.866485, 1.881668], [2.324572, 2.866485, 9.408341], [2.324572, 2.866485, 16.935014], [1.194969, 1.569515, 4.073322], [1.194969, 1.569515, 11.599995], [1.194969, 1.569515, 19.126668], [3.956969, 1.192485, 3.453351], [3.956969, 1.192485, 10.980024], [3.956969, 1.192485, 18.506697], [1.567031, 4.331515, 4.073322], [1.567031, 4.331515, 11.599995], [1.567031, 4.331515, 19.126668], [4.329031, 3.954485, 3.453351], [4.329031, 3.954485, 10.980024], [4.329031, 3.954485, 18.506697], [5.086572, 5.419515, 5.645005], [5.086572, 5.419515, 13.171678], [3.199428, 2.657515, 5.645005], [3.199428, 2.657515, 13.171678], [3.199428, 2.657515, 20.698351], [0.0, 0.0, -0.0], [5.524, 0.0, 7.526673], [5.524, 0.0, 15.053346], [2.762, 2.762, 7.526673], [2.762, 2.762, 15.053346], [5.524, 0.0, 3.763337], [5.524, 0.0, 11.29001], [5.524, 0.0, 18.816683], [2.762, 2.762, 3.763337], [2.762, 2.762, 11.29001], [2.762, 2.762, 18.816683], [2.803752, 5.312723, 1.881668], [2.803752, 5.312723, 9.408341], [2.803752, 5.312723, 16.935014], [5.482248, 2.550723, 1.881668], [5.482248, 2.550723, 9.408341], [5.482248, 2.550723, 16.935014], [2.720248, 0.211277, 5.645005], [2.720248, 0.211277, 13.171678], [0.041752, 2.973277, 5.645005], [0.041752, 2.973277, 13.171678], [0.041752, 2.973277, 20.698351], [1.044605, 1.721461, 22.738878], [1.044959, 1.721133, 30.909491], [1.045313, 1.720805, 39.080104], [3.802546, 1.044456, 22.741373], [3.8029, 1.044128, 30.911986], [3.803254, 1.0438, 39.082599], [3.802458, 1.044538, 0.000369], [1.72163, 4.479381, 22.740636], [1.721984, 4.479053, 30.911249], [1.722338, 4.478725, 39.081862], [4.479571, 3.802375, 22.74313], [4.479925, 3.802047, 30.913743], [4.480279, 3.801719, 39.084356], [4.479483, 3.802457, 0.002126], [0.002039, 0.001512, 24.802209], [0.002393, 0.001184, 32.972822], [0.002747, 0.000856, 41.143435], [2.760194, 2.760436, 24.877067], [2.760548, 2.760108, 33.04768], [2.760902, 2.75978, 41.218293], [1.616155, 1.256153, 26.828593], [1.616509, 1.255825, 34.999206], [1.616863, 1.255497, 43.169819], [4.267882, 1.615627, 26.825788], [4.268236, 1.615299, 34.996401], [4.26859, 1.614971, 43.167014], [1.256649, 3.907882, 26.826833], [1.257003, 3.907554, 34.997446], [1.257357, 3.907226, 43.168059], [3.908375, 4.267355, 26.824028], [3.908729, 4.267027, 34.994641], [3.909083, 4.266699, 43.165254], [5.522137, 5.522325, 20.6798], [5.522491, 5.521997, 28.850413], [5.522845, 5.521669, 37.021026], [5.523199, 5.521341, 45.191639], [2.764336, 2.763073, 28.775554], [2.76469, 2.762745, 36.946167], [2.765044, 2.762417, 45.11678], [5.524088, -8.2e-05, 22.741004], [5.524442, -0.00041, 30.911617], [5.524796, -0.000738, 39.08223], [2.762088, 2.761918, 22.741004], [2.762442, 2.76159, 30.911617], [2.762796, 2.761262, 39.08223], [2.762, 2.762, -0.0], [5.524265, -0.000246, 26.826311], [5.524619, -0.000574, 34.996924], [5.524973, -0.000902, 43.167537], [2.762265, 2.761754, 26.826311], [2.762619, 2.761426, 34.996924], [2.762973, 2.761098, 43.167537], [2.761782, 0.000262, 24.859866], [2.762136, -6.6e-05, 33.030479], [2.76249, -0.000394, 41.201092], [0.000781, 2.761454, 24.859731], [0.001135, 2.761126, 33.030344], [0.001489, 2.760798, 41.200957], [2.762395, -0.000426, 20.622142], [2.762749, 5.523246, 28.792755], [2.763103, 5.522918, 36.963368], [2.763457, 5.52259, 45.133981], [5.52375, 2.762055, 28.792891], [5.524104, 2.761727, 36.963504], [5.524458, 2.761399, 45.134117]]}, "structure_after_relaxing_A": {"symbols": ["O", "O", "O", "O", "O", "O", "O", "O", "O", "O", "O", "O", "O", "O", "O", "O", "O", "O", "O", "O", "O", "O", "O", "O", "O", "O", "O", "O", "O", "O", "O", "O", "O", "Ti", "Ti", "Ti", "Ti", "Ti", "Ti", "Ti", "Ti", "Ti", "Ti", "Ti", "Ca", "Ca", "Ca", "Ca", "Ca", "Ca", "Ca", "Ca", "Ca", "Ca", "Ca", "O", "O", "O", "O", "O", "O", "O", "O", "O", "O", "O", "O", "O", "O", "O", "O", "O", "O", "O", "O", "O", "O", "O", "O", "O", "O", "O", "O", "O", "O", "O", "O", "O", "O", "O", "O", "O", "O", "O", "Sn", "Sn", "Sn", "Sn", "Sn", "Sn", "Sn", "Sn", "Sn", "Sn", "Ge", "Ge", "Ge", "Sr", "Sr", "Sr", "Sr", "Sr", "Sr", "Sr", "Sr", "Sr", "Sr", "Sr", "Sr", "Sr"], "cell": [[5.524, 0.0, 0.0], [0.0, 5.524, 0.0], [0.00115, -0.001066, 47.252843]], "positions": [[1.083776, 1.575483, 46.984685], [1.194969, 1.569515, 7.216688], [1.16507, 1.55163, 14.726874], [3.956969, 1.192485, 7.836658], [3.955742, 1.150903, 15.348948], [1.596846, 4.395768, 46.977864], [1.567031, 4.331515, 7.216688], [1.597675, 4.318202, 14.756039], [4.329031, 3.954485, 7.836658], [4.330112, 3.918551, 15.360557], [0.382682, 0.078974, 1.860891], [0.437428, 0.104485, 9.408341], [0.424158, 0.131494, 16.933475], [2.314961, 2.877667, 1.901435], [2.324572, 2.866485, 9.408341], [2.352974, 2.804948, 16.923781], [1.132319, 1.570346, 4.060072], [1.194969, 1.569515, 11.599995], [1.186337, 1.617658, 19.113085], [3.893704, 1.162162, 3.444156], [3.956969, 1.192485, 10.980024], [3.978553, 1.2001, 18.560252], [1.560717, 4.365979, 4.074345], [1.567031, 4.331515, 11.599995], [1.564927, 4.322358, 18.993673], [4.331499, 3.896986, 3.447964], [4.329031, 3.954485, 10.980024], [4.334001, 3.988621, 18.522127], [5.076962, 5.404265, 5.64272], [5.086572, 5.419515, 13.171678], [3.188245, 2.648547, 5.643649], [3.199428, 2.657515, 13.171678], [3.122374, 2.789045, 20.72878], [0.055697, -0.043323, -0.045137], [5.524, -0.0, 7.526673], [5.499139, 0.104317, 15.041535], [2.762, 2.762, 7.526673], [2.780191, 2.861364, 15.048206], [5.645846, 0.007159, 3.783918], [5.524, 0.0, 11.29001], [5.429913, -0.017664, 18.782125], [2.891927, 2.723069, 3.731911], [2.762, 2.762, 11.29001], [2.634468, 2.783131, 18.837191], [2.829039, 5.274275, 1.861331], [2.803752, 5.312723, 9.408341], [2.756595, 5.36252, 16.939577], [5.530374, 2.523927, 1.864282], [5.482248, 2.550723, 9.408341], [5.473948, 2.582012, 16.95712], [2.751602, 0.204452, 5.654825], [2.720248, 0.211277, 13.171678], [0.064686, 2.984849, 5.651542], [0.041752, 2.973277, 13.171678], [-0.062339, 2.944009, 20.697118], [1.055227, 1.737805, 22.467071], [1.044959, 1.721133, 30.909491], [1.04145, 1.72872, 39.054287], [3.802207, 1.074884, 22.933607], [3.8029, 1.044128, 30.911986], [3.811546, 1.053728, 39.112353], [3.9233, 1.071166, 0.171212], [1.696155, 4.486004, 22.694421], [1.721984, 4.479053, 30.911249], [1.729155, 4.486515, 39.057573], [4.478037, 3.836524, 22.960515], [4.479925, 3.802047, 30.913743], [4.47456, 3.811464, 39.115667], [4.413467, 3.901968, 0.178535], [0.168438, 0.096431, 24.817953], [0.002393, 0.001184, 32.972822], [0.096938, -0.003041, 41.154315], [2.602346, 2.734336, 24.904378], [2.760548, 2.760108, 33.04768], [2.661019, 2.752222, 41.217007], [1.599197, 1.27442, 26.947074], [1.616509, 1.255825, 34.999206], [1.588596, 1.288376, 43.264552], [4.236433, 1.588309, 26.791482], [4.268236, 1.615299, 34.996401], [4.250111, 1.591355, 43.064918], [1.274765, 3.930575, 26.895601], [1.257003, 3.907554, 34.997446], [1.298838, 3.939178, 43.265162], [3.945119, 4.232221, 26.747836], [3.908729, 4.267027, 34.994641], [3.933357, 4.241937, 43.066488], [5.264932, 5.382175, 20.716279], [5.465094, 5.511223, 28.85528], [5.522845, 5.521669, 37.021026], [5.326825, 5.483575, 45.211297], [2.828774, 2.794041, 28.78336], [2.76469, 2.762745, 36.946167], [2.956779, 2.741196, 45.095157], [5.505753, 0.034063, 22.755014], [5.524442, -0.00041, 30.911617], [5.532001, 0.003534, 39.089567], [2.770106, 2.791579, 22.794249], [2.762442, 2.76159, 30.911617], [2.75793, 2.765526, 39.080866], [2.756188, 2.714238, -0.091301], [5.532004, 0.003871, 26.834658], [5.524619, -0.000574, 34.996924], [5.520764, -0.000526, 43.186702], [2.748552, 2.755018, 26.846882], [2.762619, 2.761426, 34.996924], [2.778642, 2.761818, 43.147191], [2.755808, -0.014389, 24.901787], [2.762136, -6.6e-05, 33.030479], [2.756517, 0.014816, 41.20569], [0.007356, 2.751479, 24.895153], [0.001135, 2.761126, 33.030344], [0.015601, 2.774464, 41.205028], [2.704781, 0.152711, 20.73304], [2.777396, 5.501606, 28.801754], [2.763103, 5.522918, 36.963368], [2.780713, 5.530865, 45.126717], [5.513633, 2.752307, 28.797778], [5.524104, 2.761727, 36.963504], [5.524966, 2.776911, 45.126875]]}}, "run_times": ["r²SCAN relaxation of a strained layer in the DFT code, 4 runs (20 atoms): 21 to 60 s each on 16 vCPUs (AMD EPYC).", "r²SCAN bands and permittivity of a strained layer in the DFT code, 2 runs (20 atoms): 64 to 138 s each on 16 vCPUs (AMD EPYC, Intel Xeon).", "r²SCAN, HSE06, dielectric-dependent hybrid and spin–orbit levels of a strained layer in the DFT code, 2 runs (20 atoms): 117 to 295 s each on 16 vCPUs (Intel Xeon).", "r²SCAN relaxation of the superlattice (120 atoms): 935 s on 16 vCPUs (Intel Xeon)."]}